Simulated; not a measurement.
{"title": "Selective deposition: Ru(tmm)(CO)₃ [tricarbonyl(trimethylenemethane)ruthenium] on a layer of the inhibitor CF₃COOH [trifluoroacetic acid] on bare Cu(111)", "layer": {"each_molecule_binds_by": "CF₃COOH → C₂O₂F₃* + ½ H₂", "molecules_in_the_full_cell": 9, "molecules_per_nm2": 6.1, "note": "The layer is taken as given here, whether or not it would form and last at a process's temperature."}, "notation": "A star marks what is bound to the surface, and an inhibitor's group is written as its formula in square brackets.", "series": [{"series": "Selective deposition: Ru(tmm)(CO)₃ [tricarbonyl(trimethylenemethane)ruthenium] on a layer of CF₃COOH [trifluoroacetic acid] on each surface", "what_changes": "the surface"}, {"series": "Selective deposition: each precursor on a layer of CF₃COOH [trifluoroacetic acid] on bare Cu(111)", "what_changes": "the precursor"}, {"series": "Selective deposition: Ru(tmm)(CO)₃ [tricarbonyl(trimethylenemethane)ruthenium] on a layer of each inhibitor on bare Cu(111)", "what_changes": "the inhibitor"}], "method": {"slab": "The slab was cut from the bulk crystal, with 4 atomic layers. The lowest 2 are held at the bulk's places. Its pattern was then repeated in a wider cell. Learned potentials proposed the layer's packing. For this record DFT relaxed all but the 54 held atoms of the slab's 171 (Cu₁₀₈C₁₈O₁₈F₂₇), in a periodic cell of 13.08 by 13.08 Å at 120° (1.48 nm²) that is 30 Å high. Those atoms and that height are the full layer's.", "dft": "Plane-wave PAW DFT, with a cutoff of 570 eV (around which the plane waves fade out), a 2×2 mesh of k-points shifted from Γ by 0.5 and 0.5 of a step, Gaussian smearing of 0.2 eV and a dipole correction. Each gas is one molecule in a box, at the same cutoff. Structures were converged on r²SCAN+rVV10's own forces, to 0.05 eV/Å, or at worst 0.1, unless a doubt says otherwise, by our optimiser, in which a learned potential only chooses the next point. Each energy is then a single point with a search for lower electronic states, magnetic ones included. The values in optB88-vdW and rev-vdW-DF2 are such single points on r²SCAN+rVV10's structures, and not those methods' own minima or saddles.", "search": "The structures were proposed by the potential PET-MAD (PET-MAD-S 1.6, learned from r²SCAN without spin), with D3(BJ) added. For binding, the whole precursor was dropped on the layer from up to 30 starts, and the lowest were briefly annealed with the layer. A reaction's own start counts as bound too, unless the potential's way in to it has a hump that would hinder it. A lower start behind such a hump is noted, or listed as a reaction if it binds by over 1.8 eV. Each search's energies count from the lowest, in DFT, of a few forms of the layer alone, among them any lower one that it had itself made. These reactions were searched, unless a note says otherwise: up to three sorts with the face itself, at the roomiest places that the layer leaves, and the likeliest of a few sorts of attack on the inhibitor. For each, the precursor was lowered into the layer from up to 30 starts, held with its bonds half made, and annealed. The lowest structures were climbed to saddles, or scanned along those bonds. Where the top was low, the precursor was also drawn back out by stages, to look for a higher point on its way in. DFT then converged the best path's top and its products, but didn't follow the path between them. A saddle has a negative curvature in DFT along the reacting bonds, and may have soft unstable motions besides. Where none was reached, the top is a structure that springs held, without the springs' energy, which can lie above or below the true saddle. Where the way in has a top too, the values are for the one whose free energy at 500 K is estimated to be higher, and each rate takes whichever is higher by its own method and temperature. One search or more was repeated with springs that keep the face's reacting atoms or the attacked inhibitor in place, as its first path had strayed. That can also bar a real path, such as one that pulls an atom out of the face. A second learned potential also annealed some of the best structures, and its structure is used where DFT found that clearly lower. A lower pose or path, or another reaction altogether, may exist.", "states": "All of these are r²SCAN+rVV10's, unless a key names another method. An atom's number is its place in the cell, and a bonded neighbour is any atom within about 1.3 times the sum of the covalent radii, which at a saddle can be a mere contact. Energies count from the surface before the step, with any arriving gas far away. Atoms' moments are Hirshfeld's. The dipole is the whole cell's, and is positive where its positive end is on top. The room above a site is the mean distance to the inhibitors' nearest heavy atom from points 1.5, 3 and 4.5 Å above it, each counted up to 6 Å. Positions are those of the precursor and the atoms that hold it, with the vacuum along +z.", "rates": "Rates are by transition-state theory, from each named method's energies on r²SCAN+rVV10's structures, with a value for each temperature. The spread is the range of the methods' logarithms. rev-vdW-DF2 and optB88-vdW are close kin, so their agreement shows little. Gases are ideal, with their translation, rigid rotation, symmetry number and spin. Estimated vibrations come from a rule of ours, which turns a gas's rigid motions into soft vibrations and is fitted to calculated ones, so their prefactors are only typical ones. On 919 calculated states, most of them outside that fit, it misses the free energy's thermal part by 12% on average (about 13-fold in a rate at 280 °C), and by far more with bulky ligands, so it's shifted to match a like calculated state where there is one. For a bulky precursor that is bonded or reacting on an insulator's layer, that shift instead comes from fits of ours to how tightly its structure is held, made on about 4,000 calculated states. With each face left out in turn, they miss those states' thermal part by 5% on average (about threefold in a rate at 250 °C). They're less sure in the most crowded states, and at a top that is no saddle. On a conductor's layer the same fits are used, and are less sure, since they were made on insulators. They're corrected there by half of their mean miss on the clean face, for that precursor or else for others. Every site is taken to cover 0.2 nm², to match the calculated one, to ignore its neighbours and to trap each molecule that strikes it while it's empty. Desorption follows from that by detailed balance. “At once” marks a constant over kT/h, about 10¹³ s⁻¹, where this theory fails and no spread is given. A reaction's rate is how fast an unreacted site is converted for good, if that were its only reaction. A product can fall back until its by-product leaves, or until a further step uses it up, which is assumed to take a second. Only the time that a site spends unreacted is counted, so a rate can exceed that step's. The rate includes the wait for a molecule, so it can't exceed the collisions, and methods that all reach that limit may still differ on the barrier. Tunnelling, other conformers and a weakly bound molecule's free gliding are left out, so the spread isn't the whole error. These are single steps on an ideal face, and not rates of growth."}, "known_errors": ["This method's transition states missed our check against measurements: r²SCAN+rVV10 put 18 of 19, mostly of small molecules on silicon and metals, lower against the gas than experiments do, and was off by 0.38 eV on average (76% of their mean size, or 3.7 decades in a rate at 250 °C), and rev-vdW-DF2 by 0.30 eV (59%). A second check judged r²SCAN+rVV10's mean errors by pass marks that we fixed beforehand. Its measurements are mostly of small molecules, and its desorptions mostly of weakly bound ones, near 200 K. The 55 free-energy barriers to desorption from metals were 22% off, mostly too high, which passes, but is no better than guessing one value for all (rev-vdW-DF2 was 30% off, mostly too low, and misses). Without Au and Ag r²SCAN+rVV10's error is 32%, which would miss. The 31 on bare oxides and graphite were 18% off, which passes (rev-vdW-DF2 was 29% off, and misses). The 20 prefactors of desorption were 1.5 decades off, mostly too high, which only just passes, but is no better than guessing one value for all. The 16 free-energy barriers to a first reaction on metals were 26% off, mostly too low, which misses (rev-vdW-DF2 was 26% off, mostly too low, and misses). The 14 free-energy barriers to a layer's decomposition on metals were 51% off, mostly too high, which misses, and is no better than guessing one value for all (rev-vdW-DF2 was 50% off, and misses). The worst was four times too high, in a perfect layer that left its fragments no free site, and 3 more layers gave no value. The 10 chances that a precursor reacts at a collision were 4.2 decades off, too high in 8, which misses, and is no better than guessing one value for all (rev-vdW-DF2 was 4.0 decades off, too high in 8, and misses). About half of those references are our estimates from the dose that saturates a face, whereas the calculation is for its best site. The 12 chances that H₂ or CH₄ reacts at a collision with a metal were 1.6 decades off, too high in 12, which passes (rev-vdW-DF2 was 1.0 decades off, too high in 10, and passes). The 43 full layers' densities were 27% off, which misses. On metals the outcome was right for 42 of 43 molecules that react on heating, and 18 of 27 that leave whole, which misses. Another 5 of its slowest cases hadn't ended. No rate was checked for a precursor of Mo, Ru or Hf, on a native oxide, or for any precursor on a layer.", "The layer is one packing in a small periodic cell, on an ideal slab, and a missing molecule repeats in every cell. A real layer has a range of gaps, and boundaries and dirt, and can spread aside to make room. A co-reactant can also change it, as by hydrolysing a silane's remaining ligands. So these numbers don't say whether a real film grows. No barrier in a layer has been checked against a measurement.", "Forty cases on layers were searched again, from another seed and with twice the effort. In r²SCAN+rVV10, 76 bound states moved by 0.06 eV on average (5% of the binding), and three were lower by 0.2 to 0.9 eV. 126 reactions' tops moved by 0.15 eV (13% of their mean distance from the gas's level): 12 were lower by 0.2 to 1.3 eV, and 14 higher by 0.2 to 1.0. So the fastest rate at 250 °C moved over a hundredfold on 17 of 75 faces. Both searches share their potentials and their rules for sites, and can miss the same path.", "Outside the rates, energies are electronic ones, extrapolated to no smearing, with no zero-point, thermal or entropy terms and no spin–orbit coupling. They hold for this slab and coverage, and the slab's size wasn't varied for this case.", "These are calculated steps on ideal slabs, and no forecast of whether or where a film grows, even where the methods agree. A rule that we built on such steps called 22 of 50 published cases of selective deposition rightly (44%), where always saying “no selectivity” gets 25."], "on_the_full_layer": {"the_layer_alone": {"room_above_the_roomiest_site_Å": 1.3, "work_function_eV": 6.32, "dipole_e_Å": -1.14}, "binding": {"value": {"quantity": "adsorption energy of the whole precursor, which is negative where it binds", "eV": {"r²SCAN+rVV10": -0.34, "optB88-vdW": -0.44, "rev-vdW-DF2": -0.26}, "agreement": "The slab's 3 methods with dispersion agree on the sign, and span 0.18 eV, or 53% of r²SCAN+rVV10's value."}, "held_by": "no bond or hydrogen bond, going by distances", "shortest_distances_Å": {"its C to an inhibitor's F": 3.11}, "height_of_its_Ru_above_the_undisturbed_layer's_highest_heavy_atom_Å": 4.4, "bader_charge_of_the_bound_molecule_e": 0.05}, "reactions": [{"sort": "scission of its Ru–CO bond", "equation": "Ru(tmm)(CO)₃ → Ru(tmm)(CO)₂* + CO*"}, {"sort": "scission of its Ru–tmm bond", "equation": "Ru(tmm)(CO)₃ → Ru(CO)₃* + tmm*"}, {"sort": "an attack at a lone pair of the inhibitor's O", "equation": "[C₂F₃O₂]* + Ru(tmm)(CO)₃ → [C₂F₃O₂]Ru(tmm)(CO)₂* + CO", "outcome": "DFT converged a saddle, which in the learned potential leads from the whole precursor to the products.", "doubts": ["Its way in between the inhibitors wasn't followed all the way from the gas, and may have a higher point."], "values": [{"quantity": "energy of the saddle, from the layer and the gas apart", "eV": {"r²SCAN+rVV10": 2.43, "optB88-vdW": 2.07, "rev-vdW-DF2": 2.59}, "agreement": "The slab's 3 methods with dispersion agree on the sign, and span 0.52 eV, or 21% of r²SCAN+rVV10's value."}, {"quantity": "barrier, from the bound precursor to the saddle", "eV": {"r²SCAN+rVV10": 2.77, "optB88-vdW": 2.51, "rev-vdW-DF2": 2.85}, "agreement": "The slab's 3 methods with dispersion span 0.34 eV, or 12% of r²SCAN+rVV10's value."}, {"quantity": "reaction energy with all the products on the surface, from the layer and the gas apart", "eV": {"r²SCAN+rVV10": 2.24, "optB88-vdW": 1.81, "rev-vdW-DF2": 2.26}, "agreement": "The slab's 3 methods with dispersion agree on the sign, and span 0.45 eV, or 20% of r²SCAN+rVV10's value."}, {"quantity": "reaction energy with its last product in the gas, from the layer and the gas apart", "eV": {"r²SCAN+rVV10": 2.37, "optB88-vdW": 2.0, "rev-vdW-DF2": 2.38}, "agreement": "The slab's 3 methods with dispersion agree on the sign, and span 0.38 eV, or 16% of r²SCAN+rVV10's value."}], "states": [{"state": "the reaction's top", "energy_eV": 2.43, "lengths_Å": {"Ru172–O139": 2.22, "Ru172–C183": 3.26}, "height_of_its_Ru_above_the_undisturbed_layer's_highest_heavy_atom_Å": 1.7, "bonded_neighbours_Å": {"O139": "C138 1.24, Ru172 2.22", "Ru172": "C187 1.81, C185 1.89, C176 2.15, C174 2.20, C175 2.31, O139 2.22", "C183": "O184 1.13"}, "bader_charges_e": {"O139": -1.2, "Ru172": 1.0, "C183": 1.21}, "moments_muB": {"cell": -0.87, "O139": 0.0, "Ru172": -0.09, "C183": -0.03}, "work_function_eV": 4.88, "dipole_e_Å": 0.04}, {"state": "the products on the surface", "energy_eV": 2.24, "lengths_Å": {"Ru172–O139": 2.2, "Ru172–C183": 5.7}, "height_of_its_Ru_above_the_undisturbed_layer's_highest_heavy_atom_Å": 1.7, "bonded_neighbours_Å": {"O139": "C138 1.23, Ru172 2.20", "Ru172": "C185 1.90, C187 1.91, C174 2.07, C176 2.16, C173 2.27, C175 2.29, O139 2.20", "C183": "O184 1.13"}, "bader_charges_e": {"O139": -1.19, "Ru172": 1.0, "C183": 1.22}, "moments_muB": {"cell": 0.58, "O139": 0.03, "Ru172": 0.35, "C183": 0.0}, "work_function_eV": 5.63, "dipole_e_Å": -0.57}, {"state": "the surface without what leaves", "energy_eV": 2.37, "lengths_Å": {"Ru172–O139": 2.2}, "height_of_its_Ru_above_the_undisturbed_layer's_highest_heavy_atom_Å": 1.7, "bonded_neighbours_Å": {"O139": "C138 1.23, Ru172 2.20", "Ru172": "C185 1.90, C187 1.91, C174 2.07, C176 2.16, C173 2.26, C175 2.29, O139 2.20"}, "bader_charges_e": {"O139": -1.19, "Ru172": 1.0}, "moments_muB": {"cell": 0.58, "O139": 0.03, "Ru172": 0.35}, "work_function_eV": 5.63, "dipole_e_Å": -0.57}], "positions_Å": {"the reaction's top": "C138 0.64 6.78 15.36; O139 0.07 6.56 16.43; Ru172 0.40 6.78 18.61; C173 3.20 6.81 19.53; C174 2.07 6.02 19.83; C175 1.73 4.93 18.99; C176 1.02 6.55 20.66; H177 3.43 7.68 20.14; H178 3.88 6.53 18.74; H179 1.05 4.16 19.33; H180 2.41 4.65 18.19; H181 0.38 5.86 21.20; H182 1.23 7.46 21.21; C183 1.98 9.62 18.83; O184 2.57 10.43 19.33; C185 -0.65 8.33 18.87; O186 -1.28 9.23 19.18; C187 -1.04 5.77 19.02; O188 -1.93 5.12 19.34"}}], "not_searched": ["The clean face's reaction Ru(tmm)(CO)₃ → C₇H₅O₃Ru* + H*, by C–H scission wasn't searched here."], "rates": {"celsius": [150, 250, 350], "gas_pressure_Pa": 10, "log10_collisions_with_a_site_per_second": [4.2, 4.2, 4.1], "the_whole_molecule": {"vibrations": "estimated", "entropy_of_adsorption_J_per_mol_K_at_250_C_and_1_bar": -184, "desorption": {"log10_rate_constant_per_second": {"r²SCAN+rVV10": ["at once", "at once", "at once"], "rev-vdW-DF2": ["at once", "at once", "at once"], "optB88-vdW": ["at once", "at once", "at once"]}}, "log10_share_of_sites_taken_if_it_did_not_react": {"r²SCAN+rVV10": [-10.6, -11.2, -11.6], "rev-vdW-DF2": [-11.6, -12.0, -12.2], "optB88-vdW": [-9.4, -10.3, -10.8], "spread": [2.2, 1.7, 1.4]}}, "reactions": [{"equation": "Ru(tmm)(CO)₃ → Ru(tmm)(CO)₂* + CO*"}, {"equation": "Ru(tmm)(CO)₃ → Ru(CO)₃* + tmm*"}, {"equation": "[C₂F₃O₂]* + Ru(tmm)(CO)₃ → [C₂F₃O₂]Ru(tmm)(CO)₂* + CO, where the inhibitor's group is in square brackets", "vibrations": "estimated", "over_its_transition_state_from_the_bound_molecule": {"log10_prefactor_per_second_at_250_C": 13.8, "arrhenius_activation_energy_eV_at_250_C": {"r²SCAN+rVV10": 2.7, "rev-vdW-DF2": 2.78, "optB88-vdW": 2.44}, "log10_rate_constant_per_second": {"r²SCAN+rVV10": [-18.4, -12.2, -8.0], "rev-vdW-DF2": [-19.3, -13.0, -8.7], "optB88-vdW": [-15.3, -9.7, -5.9], "spread": [4.0, 3.3, 2.8]}}, "log10_reverse_rate_constant_per_second": {"r²SCAN+rVV10": [10.4, 10.8, 11.1], "rev-vdW-DF2": [8.9, 9.6, 10.1], "optB88-vdW": [9.7, 10.2, 10.6], "spread": [1.5, 1.2, 1.0]}, "desorption_of_its_by_product": "at once", "log10_chance_that_a_colliding_molecule_reacts_before_it_leaves": {"r²SCAN+rVV10": [-33.2, -27.6, -23.8], "rev-vdW-DF2": [-35.1, -29.1, -25.0], "optB88-vdW": [-28.9, -24.1, -20.9], "spread": [6.2, 5.0, 4.1]}, "log10_rate_per_site_per_second_if_it_were_the_only_reaction": {"r²SCAN+rVV10": [-29.0, -23.4, -19.6], "rev-vdW-DF2": [-30.9, -25.0, -20.9], "optB88-vdW": [-24.7, -20.0, -16.7], "spread": [6.2, 5.0, 4.2]}}]}}, "on_the_layer_with_one_molecule_missing": {"the_layer_alone": {"room_above_the_roomiest_site_Å": 2.5, "work_function_eV": 6.23, "dipole_e_Å": -1.06}, "binding": {"value": {"quantity": "adsorption energy of the whole precursor, which is negative where it binds", "eV": {"r²SCAN+rVV10": -0.67, "optB88-vdW": -0.85, "rev-vdW-DF2": -0.53}, "agreement": "The slab's 3 methods with dispersion agree on the sign, and span 0.32 eV, or 48% of r²SCAN+rVV10's value."}, "held_by": "no bond or hydrogen bond, going by distances", "shortest_distances_Å": {"its H to an inhibitor's F": 2.44}, "height_of_its_Ru_above_the_undisturbed_layer's_highest_heavy_atom_Å": 2.0, "bader_charge_of_the_bound_molecule_e": 0.03}, "reactions": [{"sort": "scission of its Ru–CO bond", "equation": "Ru(tmm)(CO)₃ → Ru(tmm)(CO)₂* + CO*"}, {"sort": "scission of its Ru–tmm bond", "equation": "Ru(tmm)(CO)₃ → Ru(CO)₃* + tmm*", "outcome": "Its products didn't keep their bonds as DFT relaxed them."}, {"sort": "an attack at a lone pair of the inhibitor's O", "equation": "[C₂F₃O₂]* + Ru(tmm)(CO)₃ → [C₂F₃O₂]Ru(tmm)(CO)₂* + CO"}], "not_searched": ["The clean face's reaction Ru(tmm)(CO)₃ → C₇H₅O₃Ru* + H*, by C–H scission wasn't searched here."], "rates": {"celsius": [150, 250, 350], "gas_pressure_Pa": 10, "log10_collisions_with_a_site_per_second": [4.2, 4.2, 4.1], "the_whole_molecule": {"vibrations": "estimated", "entropy_of_adsorption_J_per_mol_K_at_250_C_and_1_bar": -184, "desorption": {"log10_prefactor_per_second_at_250_C": 17.6, "arrhenius_activation_energy_eV_at_250_C": {"r²SCAN+rVV10": 0.55, "optB88-vdW": 0.74}, "log10_rate_constant_per_second": {"r²SCAN+rVV10": [10.9, 12.2, 13.1], "rev-vdW-DF2": [12.6, "at once", "at once"], "optB88-vdW": [8.7, 10.4, 11.6], "spread": [3.9, null, null]}}, "log10_share_of_sites_taken_if_it_did_not_react": {"r²SCAN+rVV10": [-6.7, -8.1, -8.9], "rev-vdW-DF2": [-8.3, -9.4, -10.0], "optB88-vdW": [-4.5, -6.3, -7.4], "spread": [3.8, 3.1, 2.6]}}, "reactions": [{"equation": "Ru(tmm)(CO)₃ → Ru(tmm)(CO)₂* + CO*"}, {"equation": "[C₂F₃O₂]* + Ru(tmm)(CO)₃ → [C₂F₃O₂]Ru(tmm)(CO)₂* + CO, where the inhibitor's group is in square brackets", "note": "Its energy rises all the way to its products, with no transition state.", "vibrations": "estimated", "desorption_of_its_by_product": "at once", "log10_chance_that_a_colliding_molecule_reacts_before_it_leaves": {"r²SCAN+rVV10": [-22.7, -19.3, -16.9], "rev-vdW-DF2": [-28.6, -24.1, -21.0], "optB88-vdW": [-23.0, -19.5, -17.1], "spread": [5.9, 4.8, 4.1]}, "log10_rate_per_site_per_second_if_it_were_the_only_reaction": {"r²SCAN+rVV10": [-18.5, -15.1, -12.8], "rev-vdW-DF2": [-24.4, -19.9, -16.8], "optB88-vdW": [-18.8, -15.3, -13.0], "spread": [5.9, 4.8, 4.0]}}]}}, "run_times": ["annealing of the layer with the learned potential PET-MAD and D3(BJ), 2 runs (164 to 171 atoms): 449 to 722 s each on 16 vCPUs (AMD EPYC).", "search for the precursor's poses on the layer with the learned potential PET-MAD and D3(BJ), 2 runs (181 to 188 atoms): 880 to 910 s each on 16 vCPUs (AMD EPYC, Intel Xeon).", "search for the precursor's reaction in the layer with the learned potential PET-MAD and D3(BJ), 7 runs (181 to 188 atoms): 2,594 to 5,832 s each on 16 vCPUs (AMD EPYC, Intel Xeon).", "r²SCAN+rVV10 relaxation of a molecule in the DFT code, with the learned potential PET-MAD choosing the steps, 2 runs (2 to 17 atoms): 12 to 77 s each on 8 vCPUs (AMD EPYC).", "r²SCAN+rVV10 single point of a molecule in the DFT code, with a search for lower electronic states, 2 runs (2 to 17 atoms): 19 to 88 s each on 8 vCPUs (AMD EPYC).", "r²SCAN+rVV10 relaxation, with the learned potential PET-MAD choosing the steps, 19 runs (164 to 188 atoms): 113 to 3,393 s each on 16 vCPUs (AMD EPYC, Intel Xeon).", "anneals by molecular dynamics, and relaxations with a learned potential, and not DFT, 8 runs (181 to 188 atoms): 145 to 273 s each on one shared H100.", "a run of the DFT code that needed more memory, 32 runs (179 to 188 atoms): 425 to 7,072 s each on 16 vCPUs (AMD EPYC, Intel Xeon).", "r²SCAN+rVV10 single point, with a search for lower electronic states, 17 runs (179 to 188 atoms): 1,079 to 4,787 s each on 32 vCPUs (AMD EPYC, Intel Xeon).", "r²SCAN+rVV10 single point, with a search for lower electronic states, 2 runs (164 to 171 atoms): 1,781 to 5,970 s each on 16 vCPUs (AMD EPYC, Intel Xeon).", "r²SCAN+rVV10 search for a saddle in the DFT code, with the learned potential PET-MAD choosing the steps, 8 runs (181 to 188 atoms): 1,182 to 13,878 s each on 16 vCPUs (AMD EPYC, Intel Xeon).", "r²SCAN+rVV10 held relaxation, with the learned potential PET-MAD choosing the steps (188 atoms): 741 s on 16 vCPUs (AMD EPYC).", "r²SCAN+rVV10 search for a saddle in the DFT code, with the learned potential PET-MAD choosing the steps (188 atoms): 4,031 s on 32 vCPUs (Intel Xeon).", "r²SCAN+rVV10 relaxation, with the learned potential PET-MAD choosing the steps, 2 runs (186 to 188 atoms): 1,327 to 4,543 s each on 32 vCPUs (AMD EPYC, Intel Xeon).", "rev-vdW-DF2 single point, with a search for lower electronic states, 2 runs (164 to 171 atoms): 1,486 to 1,499 s each on 16 vCPUs (AMD EPYC, Intel Xeon).", "optB88-vdW single point, with a search for lower electronic states, 4 runs (164 to 188 atoms): 911 to 2,818 s each on 16 vCPUs (AMD EPYC, Intel Xeon).", "rev-vdW-DF2 single point of a molecule in the DFT code, with a search for lower electronic states, 2 runs (2 to 17 atoms): 11 to 53 s each on 8 vCPUs (AMD EPYC, Intel Xeon).", "optB88-vdW single point of a molecule in the DFT code, with a search for lower electronic states, 2 runs (2 to 17 atoms): 10 to 62 s each on 8 vCPUs (AMD EPYC, Intel Xeon).", "rev-vdW-DF2 single point, with a search for lower electronic states, 14 runs (179 to 188 atoms): 724 to 3,041 s each on 32 vCPUs (AMD EPYC, Intel Xeon).", "optB88-vdW single point, with a search for lower electronic states, 12 runs (179 to 188 atoms): 756 to 4,392 s each on 32 vCPUs (AMD EPYC, Intel Xeon)."]}